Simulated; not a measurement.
{"reaction": "InMe2(GeH3) → InMe2 + GeH3", "what": "Loss of GeH3 from (germyl)dimethylindium as a radical, in the gas", "ligands": {"Me": "methyl", "GeH3": "germyl"}, "about": "Each species is calculated as one uncharged molecule in vacuum, in its lowest form found, whatever its form in a real solid, liquid or vapour. Molecules are chosen to fill series, and some have never been made.", "series": ["Loss of GeH3 from MMe2(GeH3) as a radical, in the gas", "Loss of X from InMe2X as a radical, in the gas"], "method": {"program": "The DFT code, in Gaussian basis sets, with all electrons and scalar relativity (X2C).", "structures": "Shapes, conformers and spins were searched with the learned potential OrbMol-v2. The lowest few of each spin were then relaxed in PBE0-D3(BJ), which also gave the harmonic vibrations. That used x2c-TZVPPall on C and H, and the energies' basis on other atoms.", "energies": "Single points on those structures, each with a search for lower electronic states, in x2c-TZVPPall (quadruple zeta from K on) with added diffuse functions, and with no counterpoise correction. Open shells are unrestricted, and so is a singlet where that lowers it. Each species has the spin that is lowest in ωB97M-V, which is the main method. ωB97M(2) is a double hybrid.", "CCSD(T)": "On restricted Hartree–Fock orbitals, in x2c-TZVPPall, plus MP2's change on going to x2c-QZVPPall with added diffuse functions. Hf to Hg instead have cc-pwCVTZ-PP and cc-pwCVQZ-PP, with core potentials. The valence is correlated, with any shells just under it, and the rest is frozen. It isn't extrapolated to a complete basis.", "thermal_terms": "An ideal gas at 1 bar, of rigid rotors with PBE0-D3(BJ)'s unscaled harmonic vibrations. The entropy of modes under about 100 cm⁻¹ is damped by Grimme's formula. Only one conformer counts, so entropies and free energies of floppy molecules are rough. All the methods share these terms, and the spin–orbit shift.", "charges_and_bond_orders": "Intrinsic charges and spin populations come from the DFT code's own form of intrinsic atomic orbitals, and bond orders are Wiberg–Mayer indices in similar orbitals.", "spin_orbit_coupling": "Its shift is that of self-consistent two-component PBE0, in a triple-zeta basis with spin–orbit core potentials on heavy atoms. A light degenerate radical has its first-order lowering instead, and a free F, Cl or Br atom has its hydride's shift plus that lowering (an atom's from the DFT code's built-in PBE atom)."}, "check_against_measurements": "This reaction counts as unchecked, as the check had too few cases like it. On 36 measured main-group bond enthalpies (nearly all to H, halogens or alkyls, and none of them to Ga or In), ωB97M-V is off by a mean of 10 kJ/mol (3.1%), and passes the marks that were set beforehand.", "check_of_the_search": "Of 139 random reactions that were searched again, with 2.5 times the effort and other random starts, 0 of 263 species and 2 of 32 saddles came out over 4 kJ/mol lower. The largest fall in a barrier was 41 kJ/mol (13%). The reaction enthalpies moved by a mean of 0.1 kJ/mol (0.04%). That leaves out 1 whose repeat hadn't ended.", "products_less_reactants": {"enthalpy_at_298_K_kJ_per_mol": {"ωB97M-V": 252.5, "PBE0-D3(BJ)": 249.7, "r²SCAN-D4": 239.0, "ωB97M(2)": 258.2, "CCSD(T)": 258.1}, "agreement": "The 5 values agree on its sign. They span 19 kJ/mol, or 8% of ωB97M-V's.", "its_parts_kJ_per_mol": {"ωB97M-V electronic energy": 261.6, "spin–orbit shift": -0.1, "PBE0-D3(BJ) zero-point energy": -9.9, "heating to 298 K": 0.9}, "PBE0-D3(BJ)_entropy_at_298_K_J_per_mol_K": 147, "ωB97M-V_Gibbs_energy_at_1_bar_kJ_per_mol": {"298 K": 209, "500 K": 177, "700 K": 146}, "D3(BJ)_dispersion's_part_of_PBE0's_value_kJ_per_mol": 5.9}, "the_broken_bond_in_PBE0-D3(BJ)": {"ligand": "GeH3", "distances_Å": {"In–Ge": 2.611}, "bond_order": 0.91, "relaxed_force_constant_N_per_m": 112, "ligand's_intrinsic_charge_e": -0.19, "ligand's_Bader_charge_e": -0.24, "electronic_energy_to_part_the_unrelaxed_fragments_kJ_per_mol": 264, "their_relaxation_afterwards_kJ_per_mol": {"the rest": -1, "the ligand": -5}}, "ceilings_on_the_rate": {"method": "A rough ceiling, as no path was searched: the equilibrium constant, times the rate at which the two products would rejoin if every collision of hard spheres 5 Å across did so, and at most kT/h. A barrier to rejoining, a change of spin or the need to line up makes the real rate lower, perhaps by powers of ten. It's the forward rate alone, in the high-pressure limit, so a small molecule at a reactor's pressure can be far slower, and a surface far faster. The rates aren't checked against measurements, and an error of 10 kJ/mol changes one 8-fold at 300 °C. The methods share their entropies, whose error can be tenfold too, and isn't in the spread.", "200 °C": {"log10_of_the_rate_per_s": {"ωB97M-V": -10.3, "PBE0-D3(BJ)": -10.0, "r²SCAN-D4": -8.8, "ωB97M(2)": -10.9, "CCSD(T)": -10.9}, "spread_across_methods_in_powers_of_ten": 2.1, "in_ωB97M-V": {"set_by": "the products' parting", "ΔH_kJ_per_mol": 251, "log10_of_the_prefactor_of_exp(−ΔH/RT)_per_s": 17.4}}, "300 °C": {"log10_of_the_rate_per_s": {"ωB97M-V": -5.4, "PBE0-D3(BJ)": -5.2, "r²SCAN-D4": -4.2, "ωB97M(2)": -5.9, "CCSD(T)": -5.9}, "spread_across_methods_in_powers_of_ten": 1.7, "in_ωB97M-V": {"set_by": "the products' parting", "ΔH_kJ_per_mol": 250, "log10_of_the_prefactor_of_exp(−ΔH/RT)_per_s": 17.3}}, "400 °C": {"log10_of_the_rate_per_s": {"ωB97M-V": -2.0, "PBE0-D3(BJ)": -1.8, "r²SCAN-D4": -1.0, "ωB97M(2)": -2.4, "CCSD(T)": -2.4}, "spread_across_methods_in_powers_of_ten": 1.5, "in_ωB97M-V": {"set_by": "the products' parting", "ΔH_kJ_per_mol": 248, "log10_of_the_prefactor_of_exp(−ΔH/RT)_per_s": 17.3}}}, "species": [{"species": "InMe2(GeH3)", "name": "(germyl)dimethylindium", "formula": "C2H9GeIn", "spin": "singlet", "starts_relaxed": {"by the learned potential": 16, "by DFT, until clearly higher": 1}, "in_PBE0-D3(BJ)": {"bonds_to_the_centre": [{"ligand": "Me", "count": 2, "distances_Å": {"In–C": 2.161}, "bond_order": 0.86, "relaxed_force_constant_N_per_m": 186, "ligand's_intrinsic_charge_e": -0.32}, {"ligand": "GeH3", "count": 1, "distances_Å": {"In–Ge": 2.611}, "bond_order": 0.91, "relaxed_force_constant_N_per_m": 112, "ligand's_intrinsic_charge_e": -0.19}], "angles_degrees": {"C–In–C": [120], "C–In–Ge": [120]}, "centre's_charge_e": {"intrinsic": 0.82, "Bader": 1.03}, "dipole_moment_D": 1.36, "highest_filled_level_eV": -6.83, "orbital_gap_eV": 5.33, "zero_point_energy_kJ_per_mol": 243.8, "entropy_at_298_K_J_per_mol_K": 423, "strongest_harmonic_infrared_bands_[cm⁻¹,km/mol]": [[737, 200], [792, 166], [893, 69], [2096, 132], [2111, 288]], "atoms_Å": "In 0.000 0.000 0.000; C 1.344 0.723 -1.530; H 1.207 0.181 -2.466; H 2.383 0.633 -1.209; H 1.139 1.780 -1.715; C 0.500 0.259 2.087; H 0.277 1.286 2.383; H -0.075 -0.414 2.722; H 1.565 0.088 2.249; Ge -2.262 -1.128 -0.654; H -3.445 -0.170 -0.440; H -2.333 -1.573 -2.120; H -2.568 -2.368 0.197"}}, {"species": "InMe2", "name": "dimethylindium", "formula": "C2H6In", "spin": "doublet", "⟨S²⟩_in_ωB97M-V": 0.754, "starts_relaxed": {"by the learned potential": 16, "by DFT, until clearly higher": 1}, "in_PBE0-D3(BJ)": {"bonds_to_the_centre": [{"ligand": "Me", "count": 2, "distances_Å": {"In–C": 2.196}, "bond_order": 0.87, "relaxed_force_constant_N_per_m": 154, "ligand's_intrinsic_charge_e": -0.31}], "angles_degrees": {"C–In–C": [118]}, "centre's_charge_e": {"intrinsic": 0.63, "Bader": 0.77}, "centre's_intrinsic_spin_population": 0.71, "dipole_moment_D": 0.25, "highest_filled_level_eV": -4.88, "orbital_gap_eV": 2.68, "zero_point_energy_kJ_per_mol": 181.3, "entropy_at_298_K_J_per_mol_K": 340, "strongest_harmonic_infrared_bands_[cm⁻¹,km/mol]": [[467, 48], [718, 47], [3043, 39], [3134, 24], [3164, 14]], "atoms_Å": "In 0.000 0.000 0.000; C 1.225 0.946 -1.559; H 1.843 1.720 -1.097; H 1.878 0.186 -1.992; H 0.613 1.384 -2.345; C 0.968 -0.555 1.892; H 0.259 -0.539 2.718; H 1.372 -1.564 1.794; H 1.788 0.138 2.093"}}, {"species": "GeH3", "name": "germyl radical", "formula": "H3Ge", "smiles": "[GeH3]", "spin": "doublet", "⟨S²⟩_in_ωB97M-V": 0.751}], "run_times": ["search over shapes, conformers and spins, with the learned potential OrbMol-v2, 3 runs (4 to 13 atoms): 14 to 25 s each on 4 vCPUs (AMD EPYC).", "PBE0-D3(BJ) relaxations and vibrations, in the DFT code (13 atoms): 119 s on 8 vCPUs (AMD EPYC).", "single points in four functionals, with PBE0's charges and bond orders, in the DFT code (13 atoms): 76 s on 8 vCPUs (AMD EPYC).", "PBE0-D3(BJ) relaxations and vibrations, in the DFT code, 2 runs (4 to 9 atoms): 54 to 76 s each on 4 vCPUs (AMD EPYC).", "single points in four functionals, with PBE0's charges and bond orders, in the DFT code, 2 runs (4 to 9 atoms): 15 to 70 s each on 4 vCPUs (AMD EPYC).", "PBE0 single points without and with spin–orbit coupling, in the DFT code, 3 runs (4 to 13 atoms): 8 to 22 s each on 4 vCPUs (AMD EPYC).", "CCSD(T) in a triple-zeta basis, and MP2 in a quadruple-zeta one, in the DFT code (13 atoms): 59 s on 16 vCPUs (AMD EPYC).", "CCSD(T) in a triple-zeta basis, and MP2 in a quadruple-zeta one, in the DFT code (9 atoms): 49 s on 8 vCPUs (AMD EPYC).", "CCSD(T) in a triple-zeta basis, and MP2 in a quadruple-zeta one, in the DFT code (4 atoms): 16 s on 4 vCPUs (AMD EPYC).", "PBE0-D3(BJ) single points of the two unrelaxed fragments, in the DFT code (9 atoms): 12 s on 4 vCPUs (AMD EPYC)."]}